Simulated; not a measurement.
{"formula": "ScTiO3", "space_group": "R-3", "property": "orbital make-up of the electronic states", "method": {"name": "r²SCAN+U (U = 1.4 eV on Ti), with Löwdin's projections of the states", "program": "our DFT code", "known_error": "In our tests on eleven compounds of Cr to Ni, VASP's U, which acts on other orbitals than our DFT code's, gave the d states 1 to 9 points more of the valence edge, in one made the lowest empty state another band's, and moved the d states' centre up by up to 0.4 eV and the anion's p down by up to 0.6 in the five where those were compared, while another choice of orbitals often changes a share by 10 to 60% of itself."}, "notes": ["Our DFT code projects the states on free atoms' orbitals, made orthogonal by Löwdin's method, and our own script averages over energy, so counts and shares are approximate.", "A shell's centre is the mean energy of the middle 80% of its filled states, over all its element's atoms, and its marks are the means around their 10% and 90% points. Its count includes its share of the bonds, so a formally empty shell has one too.", "What a shell has below the lowest energy that is counted, as in the 2s bands of N, O and F, is left out, so its count can be short.", "Energies are from the valence-band top, and states are counted down to −12 eV. A shell may have gaps between its marks, so its centre is a mean and needn't be a level. Weight in a distant band can pull a mark far out, and the centre too.", "The U lowers the filled states of the shell that it acts on and raises the empty ones, so these figures depend on its size.", "The shares of the highest filled and the lowest empty state are means over any states that are degenerate with them. Those within 0.3 eV can differ, since a flatter band nearby can outweigh that state.", "The rest of the states lies in shells that aren't named, such as most elements' outer s, or in no orbital, as between the atoms. Most metals' empty p shells aren't projected on, so their neighbours' counts and shares take in part of that weight.", "The d shell of Sc is wide enough to take in part of the neighbours' states, so its weight in the filled states can be too high.", "The remaining notes are on the crystal's structure and ground state.", "r²SCAN+U can choose the wrong magnetic order, or give one to a crystal that really has none.", "A U can give moments to a compound with one d electron that really has none, as it does the metal SrVO₃, and VO₂, whose ions really pair."], "caution": "The crystal's structure or ground state is in some doubt; see the notes after the results.", "structure": {"cell": {"a": 5.281, "c": 13.923}, "sites": [["Sc", "6c", 0, 0, 0.1443], ["Ti", "6c", 0, 0, 0.3501], ["O", "18f", 0.005, 0.3061, 0.2522]], "relaxed_in": "r²SCAN+U (U = 1.4 eV on Ti)", "starting_structure": "a calculated one from the Alexandria database"}, "values": {"filled_shells": {"Sc 3d": {"electrons_per_atom": 1.2, "centre_eV": -5.33, "lower_mark_eV": -6.6, "upper_mark_eV": -3.1}, "Ti 3d": {"electrons_per_atom": 2.1, "centre_eV": -3.5, "lower_mark_eV": -6.4, "upper_mark_eV": 0.0}, "O 2p": {"electrons_per_atom": 5.0, "centre_eV": -4.9, "lower_mark_eV": -6.4, "upper_mark_eV": -3.5}}, "shares_within_0.3_eV_of_the_valence_band_top_percent": {"Ti 3d": 77, "O 2p": 14, "Sc 3d": 6, "the rest": 2}, "shares_within_0.3_eV_of_the_conduction_band_bottom_percent": {"Ti 3d": 68, "Sc 3d": 23, "O 2p": 7, "the rest": 2}, "shares_of_the_highest_filled_state_percent": {"Ti 3d": 87, "O 2p": 10, "Sc 3d": 1, "the rest": 2}, "shares_of_the_lowest_empty_state_percent": {"Ti 3d": 66, "Sc 3d": 25, "O 2p": 7, "the rest": 3}}, "ground_state": {"method": "r²SCAN+U", "program": "our DFT code", "energy_above_hull_meV_per_atom": 33, "magnetic_order": "antiferromagnetic"}, "notes_on_the_results": {"notes": ["The remaining notes are on the crystal's structure and ground state.", "The electrons with a U may settle in several states, and this is the lowest that a search found in this cell."]}, "run_times": {"this_property": ["Our DFT code, r²SCAN+U single point with density of states (20 atoms, 6×6×6 k-mesh, 12×12×12 k-mesh for the density of states, spin-polarised): 46 s on 16 vCPUs (AMD EPYC)."]}}